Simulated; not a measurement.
{"material": "amorphous SiO₂/largely crystalline HfO₂ with an oxide layer of 75% Na and 25% Dy", "family": "dipole layers between amorphous silica and largely crystalline hafnia", "design": {"dopant": "Na", "codopant": "Dy", "share": 25}, "added_cations_1e14_per_cm2": {"Dy": 1.81, "Na": 5.44}, "method": "Learned potentials made this structure. NEP89 quenched the two films, and PET-MAD relaxed them, and then, with every mass set to 25 u, melted the middle of the stack at 5000 K, held it at 3200 K for 4.5 ps, cooled it to 1400 K in 9 ps and then to 100 K, and relaxed it. r²SCAN in our DFT code at 500 eV (PAW, Γ point, dipole correction) then relaxed it for up to 12 steps, towards 0.12 eV/Å. Atoms tagged 0 stayed where the potentials put them, and those tagged 2 moved as one body. The undoped stacks' and crystalline oxides' values were calculated beforehand in our DFT code, with the same PAW files. A threshold shift is the vacuum step of a blank, which is the same stack with a layer of HfO₂, less this stack's. The learned potential is poor for open 4f shells, so it melted Y in place of Dy, and only the DFT relaxation tells the two apart. There Dy is trivalent, with its 4f electrons held in the core, so their levels are left out of the gap.", "check_against_measurements": "This method missed its check: for six elements, differences between mean shifts were 0.32 V off, where 0.25 was allowed and predicting no change gives 0.44. That supports a large change's direction, and not its size. The other quantities are unchecked. Measured with Dy alone, in other stacks: about −0.25 V from a 1 nm cap, of which an unknown share reached the interface (Van Elshocht et al., Journal of Vacuum Science and Technology B 27, 209, 2009). No measured shift was compared for Na.", "limits": "There is no silicon channel, gate metal or fixed charge, and the layer was put at the interface by hand. The potentials have no explicit long-range electrostatics. PET-MAD's energies favour large dipoles more than r²SCAN's do, so it probably exaggerates differences between layers. The slab's free faces can set its gap. The melt's height is fixed by an assumed volume for each oxide, which the added thickness mostly repeats.", "note": "This is one small glass. Its step scatters from glass to glass by 0.6 to 1.2 V, depending on the layer, so only the mean of many is a prediction. A state's shares are as our DFT code divides it among the atoms, and another division would give other shares.", "caution": "Some of these results are doubtful; see the notes after them.", "zero_of_the_shifts": "The blank only adds HfO₂ to HfO₂, which should shift nothing, yet its vacuum step lies 0.26 ± 0.05 V from that of the stack with no layer, for an unknown cause. So the zero of these shifts is unsure by about that much, and those from the blank were mostly more negative than the measured ones.", "threshold_shift_of_all_cells_V": {"mean": -1.34, "standard_error": 0.082, "cells": 127, "mean_from_the_stack_with_no_layer": -1.087}, "r2SCAN": {"vacuum_step_hafnia_less_silica_eV": 1.864, "slab_gap_eV": 2.51, "highest_filled_state_shares": {"Si": 0.0, "O": 0.95, "Hf": 0.05, "Na": 0.0, "Dy": 0.0}, "lowest_empty_state_shares": {"Si": 0.28, "O": 0.68, "Hf": 0.0, "Na": 0.03, "Dy": 0.0}, "threshold_shift_V": -3.659, "largest_force_left_eV_per_angstrom": 0.112, "dopants": {"Dy": {"effective_coordination_number": 4.53, "oxygen_bond_angstrom": 2.178, "share_of_its_oxygens_on_Si": 0.44, "share_of_its_oxygens_on_Hf": 0.67}, "Na": {"effective_coordination_number": 3.54, "oxygen_bond_angstrom": 2.312, "share_of_its_oxygens_on_Si": 0.57, "share_of_its_oxygens_on_Hf": 0.52}}, "Si_O_Si_bridges": 45, "oxygens_on_one_Si": 6, "O_O_bonds": 0}, "structure_from_the_learned_potentials": {"cell_angstrom": [10.5, 10.5, 28.0], "elements": "Si O O Si O O Si O O O O O O O O O O O Si Si O Si O O O O Si Si O O Si O O Si Si O Si O Si Si O O O O Si Si O O O O O O O Si Si O O O Si Si Si O O Si O O O Si O O O Si O O O O Hf O O O O Hf O O O O Hf O O O O O O Hf O Hf O O Hf O O O O Hf Hf Hf Hf Hf O Hf Hf Hf Hf O Hf Hf Hf O Hf O O O O Hf O Hf O O O O O O O O O O Hf O O Hf O Hf O O Na Na Na O O O Na Dy O Dy Na O O Na", "tags": "00100110100011011001000010011011101100100111100001101101110010010111010111121121111211222212122221221222112121112122112211122111221212221122211211111111111111", "positions_angstrom": [[9.808, 4.388, 6.011], [6.827, 3.411, 7.804], [9.815, 6.629, 12.03], [0.954, 9.727, 6.458], [6.502, 7.398, 5.462], [4.867, 6.819, 9.93], [3.008, 4.491, 9.197], [2.878, 5.903, 8.367], [8.541, 7.547, 9.798], [0.759, 0.532, 5.472], [5.803, 4.938, 6.014], [9.678, 7.114, 7.466], [5.058, 5.608, 12.544], [4.426, 0.734, 11.476], [9.866, 4.404, 7.625], [2.907, 8.278, 9.19], [9.869, 1.171, 11.934], [4.779, 7.23, 7.299], [6.358, 0.833, 6.446], [8.73, 0.238, 11.181], [8.28, 4.0, 5.616], [10.03, 7.358, 5.903], [0.396, 3.266, 5.518], [7.738, 0.859, 7.345], [6.098, 4.667, 10.199], [0.888, 8.255, 5.777], [6.811, 3.658, 6.208], [9.626, 7.882, 10.979], [2.216, 9.906, 11.135], [4.859, 0.7, 7.162], [10.366, 3.973, 9.105], [2.504, 7.287, 11.77], [8.745, 2.416, 14.357], [3.263, 0.778, 7.596], [5.844, 3.47, 9.136], [3.453, 4.756, 10.73], [3.914, 7.117, 8.642], [10.159, 9.804, 7.48], [5.853, 1.567, 11.585], [6.037, 6.415, 6.657], [4.265, 3.652, 8.623], [0.306, 3.834, 12.126], [6.04, 2.152, 10.052], [1.492, 3.998, 9.081], [4.926, 5.542, 10.971], [0.844, 1.93, 6.323], [7.196, 6.24, 7.816], [6.655, 10.052, 5.465], [10.175, 5.834, 5.336], [1.923, 1.93, 11.354], [9.621, 5.0, 10.143], [2.39, 1.992, 6.886], [0.532, 8.176, 10.234], [2.964, 0.768, 10.786], [7.415, 8.677, 5.859], [9.042, 9.215, 11.714], [10.151, 2.58, 9.903], [3.136, 0.973, 9.187], [9.21, 0.554, 7.992], [8.287, 7.394, 8.234], [0.347, 2.344, 11.358], [6.299, 2.237, 5.601], [8.869, 8.301, 5.215], [2.141, 8.34, 10.718], [10.222, 1.77, 7.523], [8.436, 4.585, 12.815], [5.647, 2.459, 12.9], [8.483, 3.992, 14.438], [7.6, 8.695, 7.502], [8.93, 0.281, 9.568], [2.43, 9.941, 7.126], [9.607, 5.002, 11.808], [4.507, 0.34, 17.13], [9.824, 9.303, 15.308], [4.932, 3.035, 16.703], [6.433, 9.076, 22.774], [6.511, 4.301, 17.405], [6.342, 8.025, 18.891], [2.935, 9.078, 22.776], [9.982, 2.846, 18.883], [9.976, 8.033, 18.798], [10.009, 9.514, 17.331], [6.431, 2.828, 18.844], [4.679, 6.673, 20.771], [8.159, 5.722, 17.212], [4.579, 8.339, 17.101], [4.678, 2.675, 22.348], [9.931, 6.637, 22.732], [1.181, 9.397, 20.962], [2.931, 3.823, 22.785], [6.387, 5.501, 19.108], [6.429, 1.382, 22.718], [3.027, 4.259, 14.969], [2.932, 0.012, 21.242], [1.174, 1.427, 20.763], [6.433, 0.013, 21.246], [4.677, 1.422, 20.762], [1.106, 3.117, 16.966], [9.933, 0.017, 21.248], [9.933, 9.08, 22.78], [9.996, 5.523, 19.095], [4.682, 9.395, 20.956], [8.182, 1.426, 20.766], [4.683, 7.929, 22.352], [1.195, 1.734, 18.59], [8.263, 1.715, 18.623], [1.179, 2.675, 22.352], [2.942, 4.316, 17.073], [6.426, 3.824, 22.775], [1.224, 6.892, 18.648], [8.149, 7.042, 18.698], [9.943, 4.354, 17.394], [8.184, 7.929, 22.353], [8.088, 8.452, 17.186], [6.43, 5.263, 21.251], [2.93, 5.264, 21.258], [4.657, 6.869, 18.623], [3.014, 2.833, 18.565], [1.182, 7.931, 22.357], [9.929, 1.384, 22.723], [4.743, 5.547, 17.035], [2.926, 0.333, 19.167], [6.519, 9.929, 15.343], [9.931, 5.267, 21.259], [8.185, 6.675, 20.77], [2.912, 9.504, 17.634], [9.94, 0.299, 19.099], [6.462, 0.295, 18.973], [8.182, 4.149, 20.965], [8.185, 9.398, 20.96], [2.938, 5.508, 19.008], [2.932, 6.636, 22.729], [1.219, 5.631, 17.037], [2.927, 1.382, 22.713], [1.181, 4.15, 20.97], [6.435, 6.633, 22.723], [6.299, 9.503, 17.334], [1.32, 8.304, 17.079], [4.677, 4.146, 20.96], [8.18, 2.677, 22.352], [9.929, 3.826, 22.785], [4.722, 1.736, 18.562], [8.237, 3.187, 17.142], [1.177, 6.678, 20.775], [4.94, 1.005, 15.069], [0.878, 3.095, 14.74], [7.727, 7.065, 15.396], [2.937, 8.064, 19.046], [1.257, 0.316, 17.166], [9.729, 4.741, 15.185], [2.464, 5.415, 12.82], [8.387, 0.305, 14.85], [7.24, 0.631, 11.722], [5.067, 4.158, 14.203], [1.082, 7.111, 8.384], [8.459, 0.514, 17.014], [7.029, 4.5, 15.061], [0.51, 7.118, 15.323]]}, "structure_after_r2SCAN": {"cell_angstrom": [10.5, 10.5, 28.0], "elements": "Si O O Si O O Si O O O O O O O O O O O Si Si O Si O O O O Si Si O O Si O O Si Si O Si O Si Si O O O O Si Si O O O O O O O Si Si O O O Si Si Si O O Si O O O Si O O O Si O O O O Hf O O O O Hf O O O O Hf O O O O O O Hf O Hf O O Hf O O O O Hf Hf Hf Hf Hf O Hf Hf Hf Hf O Hf Hf Hf O Hf O O O O Hf O Hf O O O O O O O O O O Hf O O Hf O Hf O O Na Na Na O O O Na Dy O Dy Na O O Na", "tags": "00100110100011011001000010011011101100100111100001101101110010010111010111121121111211222212122221221222112121112122112211122111221212221122211211111111111111", "positions_angstrom": [[9.808, 4.388, 6.011], [6.827, 3.411, 7.804], [9.969, 6.789, 11.978], [0.954, 9.727, 6.458], [6.502, 7.398, 5.462], [4.908, 6.869, 9.887], [3.037, 4.496, 9.204], [2.878, 5.903, 8.367], [8.561, 7.584, 9.79], [0.759, 0.532, 5.472], [5.803, 4.938, 6.014], [9.678, 7.114, 7.466], [5.194, 5.81, 12.457], [4.466, 0.862, 11.486], [9.866, 4.404, 7.625], [2.887, 8.286, 9.127], [9.924, 1.19, 11.866], [4.779, 7.23, 7.299], [6.358, 0.833, 6.446], [8.743, 0.298, 11.144], [8.28, 4.0, 5.616], [10.03, 7.358, 5.903], [0.396, 3.266, 5.518], [7.738, 0.859, 7.345], [6.133, 4.697, 10.134], [0.888, 8.255, 5.777], [6.811, 3.658, 6.208], [9.656, 8.01, 10.948], [2.37, 9.901, 11.171], [4.859, 0.7, 7.162], [10.469, 4.003, 9.066], [2.364, 7.234, 11.595], [9.098, 2.633, 13.981], [3.263, 0.778, 7.596], [5.845, 3.488, 9.114], [3.519, 4.797, 10.715], [3.914, 7.117, 8.642], [10.159, 9.804, 7.48], [5.915, 1.656, 11.517], [6.037, 6.415, 6.657], [4.265, 3.652, 8.623], [0.509, 3.94, 11.992], [6.066, 2.146, 9.959], [1.581, 3.878, 8.975], [5.002, 5.599, 10.927], [0.844, 1.93, 6.323], [7.196, 6.24, 7.816], [6.655, 10.052, 5.465], [10.175, 5.834, 5.336], [1.918, 1.931, 11.272], [10.022, 5.247, 10.019], [2.39, 1.992, 6.886], [0.506, 8.427, 10.156], [3.016, 0.802, 10.789], [7.415, 8.677, 5.859], [9.007, 9.287, 11.7], [10.077, 2.698, 9.917], [3.175, 0.958, 9.182], [9.21, 0.554, 7.992], [8.287, 7.394, 8.234], [0.366, 2.419, 11.332], [6.299, 2.237, 5.601], [8.869, 8.301, 5.215], [2.121, 8.41, 10.633], [10.222, 1.77, 7.523], [8.582, 4.676, 12.452], [5.806, 2.639, 12.749], [8.822, 4.196, 14.113], [7.6, 8.695, 7.502], [8.941, 0.305, 9.546], [2.43, 9.941, 7.126], [9.869, 5.166, 11.688], [5.01, 0.59, 16.627], [10.368, 9.621, 14.788], [5.541, 3.207, 16.17], [6.93, 9.409, 22.248], [7.006, 4.589, 16.956], [6.819, 8.339, 18.358], [3.432, 9.412, 22.25], [10.433, 3.174, 18.421], [10.466, 8.385, 18.293], [10.517, 9.833, 16.815], [6.921, 3.144, 18.385], [5.177, 7.006, 20.246], [8.658, 6.014, 16.73], [5.055, 8.582, 16.56], [5.175, 3.008, 21.822], [10.428, 6.97, 22.207], [1.679, 9.731, 20.437], [3.429, 4.157, 22.26], [6.857, 5.843, 18.581], [6.926, 1.715, 22.193], [3.319, 4.414, 14.647], [3.429, 0.346, 20.717], [1.671, 1.76, 20.237], [6.931, 0.346, 20.72], [5.175, 1.756, 20.236], [1.529, 3.425, 16.549], [10.43, 0.35, 20.723], [10.43, 9.414, 22.255], [10.477, 5.877, 18.596], [5.18, 9.729, 20.431], [8.679, 1.759, 20.241], [5.18, 8.262, 21.827], [1.66, 2.021, 18.105], [8.74, 2.014, 18.117], [1.676, 3.008, 21.827], [3.27, 4.645, 16.689], [6.924, 4.157, 22.25], [1.69, 7.245, 18.149], [8.646, 7.369, 18.185], [10.383, 4.668, 16.955], [8.682, 8.262, 21.827], [8.594, 8.743, 16.653], [6.927, 5.597, 20.726], [3.427, 5.598, 20.732], [5.141, 7.157, 18.088], [3.513, 3.13, 18.047], [1.679, 8.264, 21.832], [10.427, 1.718, 22.198], [5.186, 5.744, 16.492], [3.415, 0.65, 18.633], [6.97, 10.091, 14.822], [10.429, 5.6, 20.733], [8.682, 7.008, 20.245], [3.407, 9.802, 17.123], [10.449, 0.631, 18.554], [6.963, 0.61, 18.437], [8.68, 4.482, 20.44], [8.683, 9.731, 20.434], [3.398, 5.841, 18.484], [3.429, 6.969, 22.203], [1.626, 5.956, 16.539], [3.425, 1.715, 22.188], [1.678, 4.484, 20.445], [6.932, 6.966, 22.198], [6.78, 9.77, 16.831], [1.81, 8.615, 16.558], [5.174, 4.479, 20.435], [8.677, 3.011, 21.827], [10.426, 4.159, 22.259], [5.231, 2.019, 18.042], [8.719, 3.474, 16.634], [1.675, 7.011, 20.249], [5.387, 1.156, 14.582], [1.251, 3.218, 14.41], [8.08, 7.312, 14.895], [3.434, 8.378, 18.527], [1.76, 0.639, 16.631], [10.146, 4.979, 14.648], [2.732, 5.567, 12.849], [8.82, 0.504, 14.384], [7.273, 0.707, 11.66], [5.389, 4.33, 14.143], [0.928, 6.805, 8.694], [8.933, 0.799, 16.495], [7.436, 4.817, 14.726], [0.931, 7.503, 14.791]]}, "notes_on_the_results": {"known_limit": "Where our DFT code holds a lanthanide's 4f shell in the core, it uses pslibrary's PAW files with an added f projector. That projector was set by agreement with VASP, so a repeat in VASP isn't wholly independent. "}, "run_times": ["melt and quench of 2 cells with the learned potential PET-MAD, 64 runs (158 atoms): 2,603 to 5,170 s each on 4 vCPUs (AMD EPYC, Intel Xeon).", "r²SCAN relaxation in our DFT code, 127 runs (158 atoms): 119 to 779 s each on 16 vCPUs (AMD EPYC, Intel Xeon).", "HSE06 single point in our DFT code, 4 runs (158 atoms): 431 to 1,361 s each on 16 vCPUs (AMD EPYC, Intel Xeon)."]}